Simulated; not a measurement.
{"formula": "Zn2Al7", "space_group": "P-31m", "property": "electric field gradients and quadrupole couplings", "method": {"name": "r²SCAN", "program": "dft", "known_error": "In our tests on 74 crystals, 83 quadrupole couplings of various elements lay typically 10% from the measured ones, and within 25% four times in five, though small ones can be far off."}, "notes": ["The gradients are for atoms at rest. Vzz is the tensor's principal value of largest size. A coupling is the size of eQVzz/h, for the isotope's tabulated quadrupole moment Q (Stone, IAEA, INDC(NDS)-0833, 2021). A site's number counts its element's sites in the structure's order."], "caution": "Some of these results are doubtful; see the notes after them.", "values": {"sites": {"Zn": {"Vzz_1e21_V_per_m2": -0.96, "asymmetry": 0.0, "isotope": "67Zn", "quadrupole_coupling_size_MHz": 2.83, "highest_NQR_line_MHz": 0.848}, "Al1": {"Vzz_1e21_V_per_m2": -0.92, "asymmetry": 0.0, "Vzz_axis": "along c", "isotope": "27Al", "quadrupole_coupling_size_MHz": 3.25, "highest_NQR_line_MHz": 0.976}, "Al2": {"Vzz_1e21_V_per_m2": 0.33, "asymmetry": 0.14, "Vzz_axis": "at 32° to its shortest bond (to Zn)", "isotope": "27Al", "quadrupole_coupling_size_MHz": 1.17, "highest_NQR_line_MHz": 0.349}}}, "structure": {"cell": {"a": 4.885, "c": 6.838}, "sites": [["Zn", "2c", "1/3", "2/3", 0], ["Al", "1a", 0, 0, 0], ["Al", "6k", 0.3347, 0, 0.3321]], "relaxed_in": "r²SCAN", "starting_structure": "a calculated one from the Alexandria database"}, "ground_state": {"method": "r²SCAN", "program": "dft", "energy_above_hull_meV_per_atom": 27, "magnetic_order": "none"}, "notes_on_the_results": {"notes": ["At Al2, a coarser mesh of k-points changes the gradient by 7%.", "By Löwdin's projections, Al1's p orbital along the axis of Vzz holds 0.71 electrons, and the two across it 0.90 each on average; Al2's p orbital along the axis of Vzz holds 0.79 electrons, and the two across it 0.71 each on average. These counts move charge from anions to cations, so they compare only between sites with like neighbours, and to about 0.03 electron. In our tests an imbalance of under 0.2 electron followed the gradient poorly.", "At Zn, a coarser mesh of k-points may change the gradient by up to a quarter, or by 0.04 × 10²¹ V/m² where it is small."]}, "run_times": {"this_property": ["r²SCAN single point with electric field gradients, 2 runs (9 atoms): 9 s (1,690 k-points) and 10 s (3,072 k-points) on 16 vCPUs.", "r²SCAN single point (9 atoms, 700 k-points): 10 s on 4 vCPUs (AMD EPYC).", "Together these used 5.7 vCPU-minutes."]}}